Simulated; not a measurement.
{"formula": "Cr2VS4", "space_group": "Cm", "property": "band gap and magnetic moments under pressure", "method": {"name": "r²SCAN, from cells of slightly less and more volume with the shape and atoms relaxed, at 0 K", "program": "dft", "known_error": "In our tests of r²SCAN on nine mostly stiff crystals without moments, the gap's dE/d ln V was on average 1.0 eV from the measured one and its dE/dP 7 meV per GPa, though a soft crystal's error per GPa can be many times that, and those tests say nothing of a magnet's slopes."}, "notes": ["The remaining notes are on the crystal's structure and ground state.", "r²SCAN can choose the wrong magnetic order, or give one to a crystal that really has none."], "caution": "Some of these results are doubtful; see the notes after them.", "values": {"gap_slope_with_pressure_meV_per_GPa": 5.4, "gap_slope_with_log_volume_eV": -0.44, "least_direct_gap_slope_with_log_volume_eV": -1.07, "log_moment_slope_with_log_volume": 0.58, "hydrostatic_bulk_modulus_GPa": 81.5}, "structure": {"cell": {"a": 12.637, "b": 3.417, "c": 6.069, "beta": 117.85}, "sites": [["Cr", "2a", 0, 0, 0], ["Cr", "2a", 0.2648, 0, 0.2825], ["V", "2a", 0.5204, 0, 0.5614], ["S", "2a", 0.1377, 0, 0.8425], ["S", "2a", 0.3807, 0, 0.7339], ["S", "2a", 0.6302, 0, 0.3092], ["S", "2a", 0.8897, 0, 0.2449]], "relaxed_in": "r²SCAN", "starting_structure": "a calculated one from the Materials Project"}, "ground_state": {"method": "r²SCAN", "program": "dft", "energy_above_hull_meV_per_atom": 45, "band_gap_eV": 0.33, "magnetic_order": "antiferromagnetic"}, "notes_on_the_results": {"notes": ["With 1% less and more volume (steps of 0.01 in ln V), and the shape and atoms relaxed, in the same magnetic order, the pressure changes by +0.83 and −0.80 GPa, which is a bulk modulus of 81.5 GPa. Each 1% of volume changes a by 0.38%, b by 0.32% and c by 0.35%, and the angles too.", "The r²SCAN gap changes by +4 meV when squeezed and by −4 meV when stretched, so dE/d ln V is −0.44 eV and dE/dP is 5.4 meV per GPa.", "The least direct gap changes by +11 meV when squeezed and by −11 meV when stretched, so its dE/d ln V is −1.07 eV and its dE/dP is 13.1 meV per GPa.", "The integral of the spin density's size, which is 1.26 μB per atom, changes by −0.59% when squeezed and by +0.58% when stretched, so d ln m/d ln V is 0.58.", "A slope of under 1 eV in the volume is within the method's error, so even its sign is unsure.", "The remaining notes are on the crystal's structure and ground state.", "The crystal lies 45 meV per atom above another structure of this formula, one from the Materials Project in space group C2/m.", "In its magnetic order, a distortion strains the crystal by up to 0.4% and shifts atoms by up to 0.07 Å, which is averaged out in the structure that is given.", "Without a U, the gap in r²SCAN of a compound with moments on an open d shell can be several times too narrow."]}, "run_times": {"this_property": ["r²SCAN relaxation in a fixed cell, 9 runs (14 atoms, 180 k-points, spin-polarised): from 23 s (2 steps) to 1.7 min (5 steps) on 16 vCPUs, summing to 8.4 min.", "r²SCAN single point with band energies, 3 runs (14 atoms, 180 k-points, bands at 99 k-points, spin-polarised): 23 to 40 s each on 16 vCPUs, summing to 94 s.", "Together these used 2.7 vCPU-hours."]}}